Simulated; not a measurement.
{"step": "Hdmpd* → dmpd* + H*", "abbreviations": {"dmpd": "2,4-dimethylpentadienyl, C7H11", "Hdmpd": "2,4-dimethyl-1,3-pentadiene, C7H12"}, "face": "Ru(10-11)", "about": "Part of a network of reactions for the thermal atomic layer deposition of Ru on itself. The slab was cut from the crystal at rev-vdW-DF2's lattice (a = 2.711, c = 4.276 Å), and is 6.5 Å thick, with its lowest 50% of atoms held. In rev-vdW-DF2 its surface energy is 10% above that of the lowest face that was tried, (0001). In rev-vdW-DF2's tests of this slab with Cl, CO and an adatom, a finer k-mesh than the energies' moved an energy of adsorption by up to 0.02 eV (1.0%), a wider cell (where the site was the same) by 0.008 eV (0.4%), and more held layers by 0.09 eV (4.8%), where the percentages are of those energies' mean size.", "method": "Plane-wave PAW DFT in our DFT code. rev-vdW-DF2 made the structures and vibrations, from starts that learned potentials proposed, and r²SCAN+rVV10, optB88-vdW and RPBE are single points on those structures. optB88-vdW is close kin to rev-vdW-DF2, so their agreement shows little, and RPBE has no dispersion, so it binds large fragments too weakly. A star marks what is adsorbed. Each fragment is alone in its cell on a clean face, where a film that grows is crowded and rough. Energies are electronic, with no zero-point energy unless they say so. The slab is Ru56, with its lowest 28 atoms held, in a cell of 0.93 nm² by 25 Å, with a dipole correction. Its k-mesh is 2×2 shifted for structures and 3×3 for energies, which are extrapolated from a Gaussian smearing of 0.2 eV. Each energy had a search for lower electronic states. rev-vdW-DF2's also tested for a magnet, and the other methods have spin only where it found one. Wavenumbers are with the slab held still, so by the reduced mass the stretch of a bond to one of its atoms is too low, by up to about half where that atom is much the lighter. Reactants and products are each at their lowest found, and apart, from runs that aren't among those timed here. Free molecules and solids were relaxed in rev-vdW-DF2 too, in cells and meshes of their own, and each method has one cutoff for them and the slab. Atoms count as bonded within 1.22 times the sum of their covalent radii plus 0.1 Å, and hollows of different stacking aren't told apart.", "search": "The learned potential PET-MAD began 18 scans and 40 guesses with the bonds half made, and refined the lowest, which it also tried at 24 other places. Another learned potential climbed from 32 copies of the lowest tops. DFT tried 4 of the lowest paths, and a lower one may exist. Moves between sites and conformers are taken to be faster than the step. One calculator jumped between all these structures, which is the likely cause of any warning on its trajectory's energy.", "known_errors": ["Against 15 barriers of small molecules on Ru, Rh, Ir and NiAl, derived from measurements (three are those of functionals that match molecular beams, one of them RPBE), the mean absolute error was 0.41 eV (46% of the mean size) in rev-vdW-DF2, 0.50 (55%) in r²SCAN+rVV10, 0.35 (39%) in optB88-vdW and 0.16 (18%) in RPBE. On average rev-vdW-DF2 put the 7 from the gas 0.56 eV (77%) too low, the 5 splittings on the surface 0.29 eV (31%) too low and the 3 recombinations 0.28 eV (22%) too high. In rev-vdW-DF2, 29 differences between them of over 0.2 eV (0.87 on average) were 58% off, and 86% had the right sign. So rev-vdW-DF2 missed our pass mark (0.2 eV and 25%, with differences under 50% off and 85% right in sign). RPBE met it. Trends between faces are barely tested. No measured case had a halogen, a precursor or a large ligand, or was on Mo or a silicide.", "A random 162 steps were searched again on PET-MAD alone, about three times as hard and from another seed. In rev-vdW-DF2 its top was over 0.1 eV lower (about 14% of a typical barrier) in 24, and that much higher in 11. Only 10 of the lower ones were converged saddles that lead to the products, and those were at most 0.5 eV lower.", "As a test of the program alone, VASP made r²SCAN+rVV10 single points on the same structures for 1099 steps of smaller fragments without spin. Its barriers differed from our DFT code's by a mean 0.004 eV (0.6% of their mean size), and by at most 0.03."], "outcome": "The top is a saddle that was converged on DFT's forces, with a negative curvature along its mode. DFT relaxations from its two sides gave the structures before and after it. Those could stop at 0.05 eV/Å, so either may be a shelf and no true minimum.", "top_above_the_reactants_eV": {"rev-vdW-DF2": 0.38, "r²SCAN+rVV10": 0.35, "optB88-vdW": 0.46, "RPBE": 0.47, "range": "0.12 eV, 29% of their mean size (0.11 eV without RPBE)"}, "top_above_the_free_molecule_eV": {"rev-vdW-DF2": -2.38, "r²SCAN+rVV10": -2.85, "optB88-vdW": -2.2, "RPBE": -0.32, "range": "2.53 eV, 131% of their mean size (0.65 eV without RPBE)", "signs": "agree"}, "reaction_energy_eV": {"rev-vdW-DF2": -0.61, "r²SCAN+rVV10": -0.73, "optB88-vdW": -0.41, "RPBE": -0.35, "range": "0.38 eV, 72% of their mean size (0.32 eV without RPBE)", "signs": "agree"}, "rates": {"about": "By transition-state theory, at kT/h over the highest in free energy of the top and the two sides, with no tunnelling, diffusion or count of equivalent paths. Where two fragments meet, a constant is per site, and is to be multiplied by both coverages. The adsorbate's atoms vibrate harmonically on a rigid slab, with imaginary modes and those under 50 cm⁻¹ raised to that, which understates the entropy of what is loosely bound.", "°C": [200, 300, 400], "forward": {"rev-vdW-DF2_zero_point_change_to_the_top_eV": -0.11, "rev-vdW-DF2_prefactor_over_the_top_at_300_°C_per_s": "4.5e+12", "log10_rate_constant_per_s": {"rev-vdW-DF2": [9.8, 10.3, 10.7], "r²SCAN+rVV10": [10.0, 10.5, 10.9], "optB88-vdW": [8.9, 9.6, 10.1], "RPBE": [8.8, 9.5, 10.0], "range": [1.2, 1.0, 0.9], "range_without_RPBE": [1.1, 0.9, 0.8]}}, "backward": {"rev-vdW-DF2_zero_point_change_to_the_top_eV": 0.07, "rev-vdW-DF2_prefactor_over_the_top_at_300_°C_per_s": "1.6e+13", "log10_rate_constant_per_s": {"rev-vdW-DF2": [1.8, 3.8, 5.2], "r²SCAN+rVV10": [0.8, 3.0, 4.6], "optB88-vdW": [3.1, 4.9, 6.2], "RPBE": [3.7, 5.4, 6.6], "range": [2.9, 2.4, 2.0], "range_without_RPBE": [2.3, 1.9, 1.6]}}, "from_the_gas": {"about": "Of an ideal gas that is trapped at every collision, and then either leaves or takes this step, on 15 sites a nm².", "collisions_per_site_and_s_at_10_Pa": [8200.0, 7500.0, 6900.0], "log10_chance_per_collision": {"rev-vdW-DF2": [0.0, 0.0, 0.0], "r²SCAN+rVV10": [0.0, 0.0, 0.0], "optB88-vdW": [0.0, 0.0, 0.0], "RPBE": [-2.0, -2.7, -3.2], "range": [2.0, 2.7, 3.2], "range_without_RPBE": [0.0, 0.0, 0.0]}}}, "in_rev-vdW-DF2": {"apart": {"Hdmpd*": "C to 2 Ru; H to 1 Ru; C to 1 Ru (×3)", "dmpd*": "C to 2 Ru (×3); H to 1 Ru (×3); C to 1 Ru (×2)", "H*": "H to 3 Ru"}, "along_the_path": {"before": {"eV_against_the_top_on_the_structures_mesh": -0.01, "parting_C16–H18_Å": 1.25, "bonded": "C to 2 Ru; C to 1 Ru (×4); H to 1 Ru"}, "top": {"eV_against_the_top_on_the_structures_mesh": 0.0, "parting_C16–H18_Å": 1.4, "bonded": "C to 2 Ru; C to 1 Ru (×4); H to 1 Ru"}, "after": {"eV_against_the_top_on_the_structures_mesh": -0.44, "parting_C16–H18_Å": 2.36, "bonded": "C to 2 Ru; C to 1 Ru (×4); H to 2 Ru"}}, "at_the_top": {"bonds_to_the_slab_Å": {"C1–Ru(s)": [2.25, 2.32], "C4–Ru(s)": [2.15], "C9–Ru(s)": [2.3], "C11–Ru(s)": [2.18], "C16–Ru(s)": [2.31], "H18–Ru(s)": [1.79]}, "own_bonds_Å": {"C1–C4": 1.46, "C4–C5": 1.51, "C4–C9": 1.44, "C9–C11": 1.46, "C11–C12": 1.51, "C11–C16": 1.46, "C16–H18": 1.4}, "bader_charge_e": -0.38, "bader_charges_e": {"C1": -0.24, "C4": -0.07, "C5": 0.02, "C9": -0.11, "C11": -0.08, "C12": 0.03, "C16": -0.1}, "work_function_eV": {"clean": 5.2, "with_it": 3.95}, "d_band_centre_of_the_bonded_atoms_when_clean_eV": -1.37, "largest_move_of_a_slab_atom_Å": 0.23, "wavenumbers_cm-1": "499i 76 83 106 158 176 198 210 289 297 315 324 370 403 430 458 506 550 615 694 739 826 844 906 954 967 982 995 1006 1019 1061 1080 1182 1254 1292 1325 1345 1354 1358 1394 1406 1418 1424 1439 1445 1470 2661 2894 2902 2951 2962 2981 2992 3001 3003 3047 3057", "structure_Å": "C1 0.00 0.00 1.87; H2 -0.41 1.02 2.11; H3 1.07 -0.08 2.11; C4 -0.88 -1.10 2.25; C5 -2.23 -0.77 2.85; H6 -2.55 0.23 2.52; H7 -2.14 -0.76 3.95; H8 -3.02 -1.48 2.58; C9 -0.24 -2.38 2.20; H10 0.85 -2.37 2.30; C11 -0.83 -3.71 2.32; C12 -2.20 -3.97 2.90; H13 -3.01 -3.44 2.37; H14 -2.24 -3.67 3.97; H15 -2.44 -5.04 2.84; C16 0.13 -4.80 2.37; H17 1.18 -4.56 2.60; H18 0.35 -5.47 1.16; H19 -0.22 -5.71 2.87; Ru(s) -0.50 1.33 0.03; Ru(s) -0.49 -1.38 0.15; Ru(s) -0.47 -4.18 0.22"}}, "notes": ["No barrier was sought between the gas and its adsorbed state."], "run_times": ["a search for a fragment's poses with the learned potential PET-MAD (75 atoms): 595 s on 16 vCPUs (Intel Xeon).", "a search for a step's saddles with the learned potential PET-MAD (75 atoms): 314 s on 16 vCPUs (Intel Xeon).", "rev-vdW-DF2 search for a saddle and its ends in our DFT code, with the learned potential PET-MAD choosing the steps, 2 runs (75 atoms): 525 to 862 s each on 16 vCPUs (AMD EPYC, Intel Xeon).", "rev-vdW-DF2 relaxation of a slab in our DFT code (56 atoms): 27 s on 16 vCPUs (AMD EPYC).", "rev-vdW-DF2 single point on a slab in our DFT code, with a search for lower electronic states, 3 runs (56 to 75 atoms): 19 to 386 s each on 16 vCPUs (AMD EPYC).", "r²SCAN+rVV10 single point on a slab in our DFT code, with a search for lower electronic states, 2 runs (56 to 75 atoms): 107 to 136 s each on 16 vCPUs (AMD EPYC).", "optB88-vdW single point on a slab in our DFT code, with a search for lower electronic states, 2 runs (56 to 75 atoms): 68 to 182 s each on 16 vCPUs (Intel Xeon).", "RPBE single point on a slab in our DFT code, with a search for lower electronic states, 2 runs (56 to 75 atoms): 29 to 39 s each on 16 vCPUs (AMD EPYC).", "searches for saddles and their ends with a learned potential, and not DFT (75 atoms): 18 s on one shared H100.", "rev-vdW-DF2 force constants of an adsorbate by finite differences in our DFT code, 4 runs (75 atoms): 397 to 1,054 s each on 16 vCPUs (AMD EPYC, Intel Xeon)."]}